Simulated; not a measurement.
{"formula": "K6Te2Se", "space_group": "Immm", "property": "band gap", "method": {"name": "HSE06, without phonons or spin–orbit coupling, but for the values that name the coupling", "program": "dft", "known_error": "In our tests on 150 semiconductors to which it gave 1 to 4 eV, HSE06 missed the measured gap by 0.3 eV on average, and was up to about 1 eV too narrow in ionic ones."}, "notes": ["The change that spin–orbit coupling makes to the gap is from HSE06 made self-consistent with it.", "In our tests on 16 gaps under 4 eV, HSE06 with the coupling was 0.2 eV narrower than measured on average, and it can be 1 eV narrower in an ionic crystal.", "Coordinates of k are in the reciprocal axes of the conventional cell."], "values": {"band_gap_eV": 2.93, "gap_type": "direct", "valence_top_at": "Γ", "conduction_bottom_at": "Γ", "least_direct_gap_eV": 2.93, "band_gap_with_spin_orbit_eV": 2.73, "gap_type_with_spin_orbit": "indirect", "least_direct_gap_with_spin_orbit_eV": 2.78}, "structure": {"cell": {"a": 5.625, "b": 7.97, "c": 16.844}, "sites": [["K", "4g", 0, 0.2646, 0], ["K", "8l", 0, 0.2427, 0.3389], ["Te", "4i", 0, 0, 0.1654], ["Se", "2c", 0.5, 0.5, 0]], "relaxed_in": "r²SCAN+rVV10", "starting_structure": "a calculated one from the Alexandria database"}, "ground_state": {"method": "r²SCAN+rVV10", "program": "dft", "energy_above_hull_meV_per_atom": 6, "band_gap_eV": 2.46, "band_gap_with_spin_orbit_eV": 2.28, "magnetic_order": "none"}, "notes_on_the_results": {"notes": ["The valence bands are as high at the zone-boundary point k = (0, 0.5, 0.5), to within 0.01 eV."]}, "run_times": {"this_property": ["HSE06 single point with band energies, 2 runs (9 atoms): 6 s (9 k-points, bands at 2 k-points) and 22 s (32 k-points, bands at 3 k-points) on 16 vCPUs.", "HSE06+SOC single point with band energies (9 atoms, 9 k-points, bands at 2 k-points): 50 s on 16 vCPUs (Intel Xeon).", "Together these used 21 vCPU-minutes."]}}